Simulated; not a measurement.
{"formula": "CsGeBr3", "space_group": "R3m", "property": "Bader charges", "method": {"name": "r²SCAN+rVV10, with Bader's analysis of the density", "program": "our DFT code", "known_error": "In our tests on over 100 crystals, our DFT code's and VASP's mean charges of an element differed by 0.01 e in the median, and by about 0.3 e at most, in perchlorates, where our DFT code's match a calculation with all the electrons."}, "notes": ["A Bader charge is not an oxidation state: in a salt it's usually smaller, and in an alloy it also counts how the atoms share the space.", "Our own script averages the atoms' charges, and gives any maximum of the density on a bond between two like atoms of a non-metal or metalloid to those atoms.", "The remaining notes are on the crystal's structure and ground state.", "The gap of a halide in r²SCAN+rVV10 is typically 25 to 35% too narrow, by our tests."], "structure": {"cell": {"a": 7.827, "c": 9.849}, "sites": [["Cs", "3a", 0, 0, 0], ["Ge", "3a", 0, 0, 0.4767], ["Br", "9b", 0.1606, 0.8394, 0.3423]], "relaxed_in": "r²SCAN+rVV10", "starting_structure": "a calculated one from the Materials Project"}, "values": {"mean_charges_e": {"Cs": 0.87, "Ge": 0.97, "Br": -0.62}, "mean_basin_volumes_Å3": {"Cs": 40.7, "Ge": 17.7, "Br": 38.5}}, "ground_state": {"method": "r²SCAN+rVV10", "program": "our DFT code", "energy_above_hull_meV_per_atom": 0, "magnetic_order": "none"}, "run_times": {"this_property": ["Our DFT code, r²SCAN+rVV10 single point with Bader charges (5 atoms, 256 k-points): 8 s on 4 vCPUs (AMD EPYC)."]}}